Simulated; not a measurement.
{"material": "Ge₀.₈₇₅Sn₀.₁₂₅/MgS₀.₁₂₅Se₀.₈₇₅ on InP(110)", "family": "junctions between semiconductors of different families", "design": {"substrate": "InP", "face": "110", "first": "Ge0.875Sn0.125", "second": "MgS0.125Se0.875"}, "method": "VASP, version 6.6.1. Each layer is strained to the substrate's lattice and relaxed in r²SCAN+rVV10, an alloy as one quasirandom cell of 32 atoms. Its band edges are HSE06's, plus the shift that spin–orbit coupling gives the valence edge at Γ in r²SCAN. An alloy's conduction edge is the centre of its lowest valley, by our own unfolding of the cell's states. A cubic alloy's valence edge comes from the centre of its cell's three top levels, which our own code splits again by the standard three-band formula, with the parent crystals' calculated splitting under that strain and the cell's own strength of spin–orbit coupling. A superlattice of the two, of 24 to 128 atoms and relaxed in r²SCAN, lines them up by the electrostatic potential at its inner atoms. Our own optimiser moves the atoms, and a step whose electrons don't converge is discarded and repeated with another algorithm.", "check_against_measurements": {"summary": "Against 14 measured junctions between families, the barrier for holes missed by 0.38 eV on average and by up to 0.75. Ten have germanium or its tin alloy as one side, six of them from one laboratory, and all ten steps came out too large in size. Only two join a III–V to a II–VI, and both came out about 0.2 eV too small. The other two, with silicon and copper chloride, came out 0.6 eV too small, and silicon-rich layers were left out of these rules after that was seen. Ten were measured on (001), where the offset depends on the interface's make-up, and all were calculated on (110). Barriers for electrons missed by 0.34 on average, their changes were no better than predicting none, and the gaps weren't scored.", "properties": {"barrier for holes": {"bar": "missed, with values 0.38 eV off on average against a bar of 0.34, though its error in a change is 0.17 where predicting no change has 0.49", "least_change_taken_as_resolved": "0.65 eV"}}, "failed": {"barrier for electrons": "an error in a change of 0.34 eV, against a bar of 0.17 and 0.33 for predicting no change"}}, "no_result": "In HSE06 the s-like conduction state of Ge₀.₈₇₅Sn₀.₁₂₅ lies below the top of its valence band, even without spin–orbit coupling, so it has no ordinary band edges.", "run_times": ["r²SCAN+rVV10 relaxation of a strained layer in VASP, 2 runs (32 atoms): 2,106 to 4,381 s each on 16 vCPUs (Intel Xeon).", "r²SCAN and HSE06 levels of a strained layer in VASP, 2 runs (32 atoms): 921 to 5,863 s each on 16 vCPUs (AMD EPYC, Intel Xeon).", "r²SCAN levels of a strained layer, without and with spin–orbit coupling, in VASP, 2 runs (32 atoms): 476 to 1,452 s each on 16 vCPUs (AMD EPYC, Intel Xeon).", "r²SCAN relaxation of the superlattice in VASP (128 atoms): 3,818 s on 60 vCPUs (AMD EPYC)."]}